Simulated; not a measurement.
{"formula": "Sr2Mg12Al7", "space_group": "P-3", "property": "electric field gradients and quadrupole couplings", "method": {"name": "r²SCAN", "program": "dft", "known_error": "In our tests on 74 crystals, 83 quadrupole couplings of various elements lay typically 10% from the measured ones, and within 25% four times in five, though small ones can be far off."}, "notes": ["The gradients are for atoms at rest. Vzz is the tensor's principal value of largest size. A coupling is the size of eQVzz/h, for the isotope's tabulated quadrupole moment Q (Stone, IAEA, INDC(NDS)-0833, 2021). A site's number counts its element's sites in the structure's order."], "caution": "Some of these results are doubtful; see the notes after them.", "structure": {"cell": {"a": 12.646, "c": 3.412}, "sites": [["Sr", "2d", "1/3", "2/3", 0.2454], ["Mg", "6g", 0.0693, 0.4489, 0.7497], ["Mg", "6g", 0.0816, 0.2454, 0.2561], ["Al", "1a", 0, 0, 0], ["Al", "6g", 0.1312, 0.7126, 0.7464]], "relaxed_in": "r²SCAN", "starting_structure": "a calculated one from the Alexandria database"}, "values": {"sites": {"Sr": {"Vzz_1e21_V_per_m2": 3.31, "asymmetry": 0.0, "isotope": "87Sr", "quadrupole_coupling_size_MHz": 24.4, "highest_NQR_line_MHz": 4.07}, "Mg1": {"Vzz_1e21_V_per_m2": -0.44, "asymmetry": 0.86, "isotope": "25Mg", "quadrupole_coupling_size_MHz": 2.13, "highest_NQR_line_MHz": 0.576}, "Mg2": {"Vzz_1e21_V_per_m2": 0.71, "asymmetry": 0.22, "isotope": "25Mg", "quadrupole_coupling_size_MHz": 3.44, "highest_NQR_line_MHz": 1.02}, "Al1": {"Vzz_1e21_V_per_m2": 2.9, "asymmetry": 0.0, "Vzz_axis": "along c", "isotope": "27Al", "quadrupole_coupling_size_MHz": 10.3, "highest_NQR_line_MHz": 3.08}, "Al2": {"Vzz_1e21_V_per_m2": 2.44, "asymmetry": 0.45, "Vzz_axis": "along c", "isotope": "27Al", "quadrupole_coupling_size_MHz": 8.64, "highest_NQR_line_MHz": 2.5}}}, "ground_state": {"method": "r²SCAN", "program": "dft", "energy_above_hull_meV_per_atom": 97, "magnetic_order": "none"}, "notes_on_the_results": {"notes": ["By Löwdin's projections, Al1's p orbital along the axis of Vzz holds 0.85 electrons, and the two across it 1.24 each on average; Al2's p orbital along the axis of Vzz holds 0.84 electrons, and the two across it 1.20 each on average. These counts move charge from anions to cations, so they compare only between sites with like neighbours, and to about 0.03 electron. In our tests such counts followed large changes of a gradient, but not always those of about 10%.", "At Sr, Mg1 and Mg2, a coarser mesh of k-points may change the gradient by up to a quarter, or by 0.04 × 10²¹ V/m² where it is small.", "Where the asymmetry is near 1, Vzz's sign and axis say little.", "The remaining notes are on the crystal's structure and ground state.", "The crystal's relaxation moved far from the starting structure."]}, "run_times": {"this_property": ["r²SCAN single point with electric field gradients, 2 runs (21 atoms): 12 s (405 k-points) and 15 s (240 k-points) on 16 vCPUs.", "r²SCAN single point (21 atoms, 240 k-points): 12 s on 16 vCPUs (AMD EPYC).", "Together these used 10 vCPU-minutes."]}}